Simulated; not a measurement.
{"material": "amorphous Hf₉₁Si₉ oxynitride with 22% N", "nominal_atomic_percent": {"Hf": 32.48, "N": 14.15, "O": 50.16, "Si": 3.21}, "how_its_cells_were_made": "The learned potential PET-MAD-S 1.6 cooled 6 melts of about 99 atoms (starting temperature 4300 to 4500 K) at 96 to 290 K/ps, with its pressure corrected to DFT's, to 45% of their starting temperature, and then to 300 K in a few ps. VASP, in r²SCAN+rVV10 without spin, then relaxed each glass's atoms and volume at 0 K. Springs kept the hot anions from pairing. So fast a quench leaves more disorder than a real glass has, and the composition may really crystallise or unmix.", "cell": "Number 1 of 6. One cell's values scatter about the glass's.", "atoms_in_the_cell": {"Hf": 32, "N": 14, "O": 49, "Si": 3}, "structure": {"method": "A learned potential's quench, last relaxed in r²SCAN+rVV10 by our DFT code.", "cubic_cell_side_angstrom": 10.812, "positions_angstrom": {"Hf": [[5.06, 9.38, 8.42], [2.75, 1.24, 6.74], [10.65, 9.62, 6.2], [7.51, 2.02, 2.17], [7.04, 9.98, 0.46], [1.04, 4.68, 7.17], [8.77, 4.22, 10.8], [1.65, 2.53, 2.83], [7.82, 1.09, 5.52], [10.37, 1.54, 8.14], [4.76, 1.93, 4.4], [6.7, 6.96, 10.27], [4.28, 7.61, 2.08], [8.13, 7.62, 3.98], [4.56, 4.02, 7.31], [9.67, 7.23, 1.07], [3.38, 5.06, 4.21], [9.93, 9.07, 9.21], [5.16, 4.28, 1.4], [10.33, 1.42, 0.65], [1.43, 5.26, 1.36], [8.45, 4.07, 7.22], [5.76, 6.84, 6.59], [2.74, 2.69, 9.88], [2.19, 10.17, 9.44], [3.32, 6.38, 9.88], [1.2, 7.96, 3.78], [2.55, 7.74, 7.33], [5.33, 9.78, 5.25], [6.03, 1.57, 8.11], [6.79, 4.7, 4.37], [9.56, 10.54, 3.18]], "N": [[8.56, 0.38, 1.27], [4.79, 2.11, 6.4], [7.72, 6.05, 6.15], [10.41, 3.18, 7.05], [5.89, 3.26, 3.13], [8.86, 8.65, 2.43], [6.29, 0.62, 4.3], [3.62, 0.05, 8.07], [2.82, 6.81, 0.96], [5.04, 5.11, 5.47], [5.76, 8.32, 0.65], [3.36, 8.42, 9.23], [4.41, 8.44, 6.61], [3.43, 0.09, 4.96]], "O": [[9.56, 10.55, 7.78], [3.0, 6.99, 3.76], [6.4, 8.08, 4.89], [8.73, 1.52, 3.77], [9.82, 7.47, 5.07], [8.3, 4.95, 9.03], [4.58, 2.65, 9.07], [2.38, 4.58, 10.31], [7.99, 5.84, 3.28], [1.37, 8.19, 5.79], [6.91, 3.43, 0.67], [0.08, 10.67, 10.19], [0.36, 6.81, 2.4], [5.17, 5.9, 2.71], [7.72, 3.28, 5.38], [6.28, 10.6, 6.91], [9.73, 2.52, 9.84], [4.65, 9.37, 3.22], [5.83, 0.67, 1.34], [8.03, 1.85, 7.53], [5.19, 5.61, 10.54], [10.46, 5.27, 0.42], [1.75, 6.21, 8.38], [2.27, 9.29, 2.63], [3.16, 4.24, 2.27], [2.04, 5.38, 5.66], [1.41, 2.49, 0.76], [9.39, 8.11, 7.45], [0.29, 9.72, 4.17], [2.57, 3.36, 7.69], [0.78, 4.2, 3.0], [4.28, 6.0, 7.89], [10.1, 5.65, 7.06], [6.36, 7.67, 8.4], [8.26, 8.57, 10.3], [3.51, 0.95, 2.56], [6.29, 10.75, 9.55], [8.03, 6.08, 0.63], [0.31, 0.99, 2.55], [3.33, 0.29, 0.06], [9.23, 2.93, 1.57], [8.84, 10.15, 5.15], [1.01, 9.11, 8.08], [4.16, 2.6, 0.7], [0.05, 7.95, 10.53], [1.54, 1.4, 8.84], [6.42, 3.71, 7.83], [0.81, 0.58, 6.42], [2.84, 2.91, 4.5]], "Si": [[9.2, 6.83, 6.49], [4.3, 1.05, 1.08], [3.29, 10.28, 3.4]]}}, "density": {"method": "The volume that VASP's r²SCAN+rVV10 gave after the learned potential's quench.", "known_error": "It was 4% from the measured density (root mean square) in 45 oxide glasses and dense films.", "g_per_cm3": 8.9}, "thermal_conductivity": {"method": "Calculated by the harmonic theory of Allen and Feldman, in r²SCAN+rVV10 without spin, by our plane-wave PAW DFT code. That relaxed the cell's atoms again at its volume, to 0.003 eV/Å, and found its force constants by perturbation theory, at 500 eV and Γ. They were interpolated to 4×4×4 wavevectors, with the long-ranged forces of the Born charges. A mode's diffusivity sums its couplings to the others by the heat flux, and we gave that sum's delta function a Gaussian's standard deviation of 1.2 meV, which is four spacings of the lower half of the modes. The modes have Bose–Einstein statistics, and the structure is frozen at every temperature. Anharmonicity, the long free paths of sound waves, any electrons' heat and a film's interfaces are left out.", "known_error": "It usually reads low, and it failed its check on films. For about 55 bulk oxide glasses at room temperature, it gave a median 0.8 of the measured value, and 0.65 to 1.1 for eight in ten. About a quarter of those were measured as diffusivities, which we multiplied by our own heat capacities. For 19 oxide and nitride films the median was 0.8 too, but that range was 0.5 to 1.6, and it predicted the changes between one laboratory's films no better than assuming none. In–Zn and In–Ga–Zn oxides read 0.45 to 0.75, and no oxide of Hf or Zr could be checked. Other temperatures are nearly unchecked, and the cold values can be much lower still, as Si₃N₄'s was at 100 K.", "at_300_k_w_per_m_k": 0.738, "along_x_y_and_z_at_300_k_w_per_m_k": [0.684, 0.798, 0.731], "by_temperature_w_per_m_k": {"100 K": 0.377, "150 K": 0.506, "200 K": 0.607, "250 K": 0.683, "300 K": 0.738, "400 K": 0.807, "500 K": 0.846, "600 K": 0.87}}, "dielectric_response": {"method": "Perturbation theory in r²SCAN+rVV10 by our DFT code, on a shifted 2×2×2 mesh, with the ions' part from the harmonic modes at Γ. One soft mode can dominate that part in a cell.", "known_error": "These weren't themselves checked against measurements. In 356 oxide cells both constants were a median 2% above those of a method in VASP, whose static constant erred by about 25% against measured oxides. That one was 1.6 to 1.8 times too high for five of nine films with much La or Zr, and only 0.4 to 0.6 of the four highest measured constants, those of Nb₂O₅, SrTa₂O₆, LaLuO₃ and a bismuth borate.", "electronic_dielectric_constant": 4.74, "static_dielectric_constant": 19.3, "mean_born_charges_e": {"Hf": 4.86, "N": -3.1, "O": -2.5, "Si": 3.47}}, "notes_on_the_results": {"remarks": ["1 of the 6 melts showed Bragg peaks at first, and ended amorphous only when cooled again, faster."]}, "run_times": ["r²SCAN+rVV10 relaxation, perturbation theory with a field and Allen–Feldman sums in our DFT code (98 atoms): 1,006 s on 16 vCPUs (AMD EPYC)."]}